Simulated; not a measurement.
{"material": "amorphous SiO₂/largely crystalline HfO₂ with an oxide layer of 75% Tm and 25% C", "family": "dipole layers between amorphous silica and largely crystalline hafnia", "design": {"dopant": "Tm", "codopant": "C", "share": 25}, "added_cations_1e14_per_cm2": {"C": 1.81, "Tm": 5.44}, "method": "Learned potentials made this structure. NEP89 quenched the two films, and PET-MAD relaxed them, and then, with every mass set to 25 u, melted the middle of the stack at 5000 K, held it at 3200 K for 4.5 ps, cooled it to 1400 K in 9 ps and then to 100 K, and relaxed it. r²SCAN in our DFT code at 500 eV (PAW, Γ point, dipole correction) then relaxed it for up to 12 steps, towards 0.12 eV/Å. Atoms tagged 0 stayed where the potentials put them, and those tagged 2 moved as one body. The undoped stacks' and crystalline oxides' values were calculated beforehand in our DFT code, with the same PAW files. A threshold shift is the vacuum step of a blank, which is the same stack with a layer of HfO₂, less this stack's. The learned potential is poor for open 4f shells, so it melted Lu in place of Tm, and only the DFT relaxation tells the two apart. There Tm is trivalent, with its 4f electrons held in the core, so their levels are left out of the gap. In trials with C alone, no chain of bonds joined the silica to the hafnia in 12 of 16 cells. The shift of such a cell is that of two separate faces with the oxide between them, and not of a bonded gate stack. About half of the carbon was free CO₂.", "check_against_measurements": "This method missed its check: for six elements, differences between mean shifts were 0.32 V off, where 0.25 was allowed and predicting no change gives 0.44. That supports a large change's direction, and not its size. The other quantities are unchecked. No measured shift was compared for C. No measured shift was compared for Tm.", "limits": "There is no silicon channel, gate metal or fixed charge, and the layer was put at the interface by hand. The potentials have no explicit long-range electrostatics. PET-MAD's energies favour large dipoles more than r²SCAN's do, so it probably exaggerates differences between layers. The slab's free faces can set its gap. The melt's height is fixed by an assumed volume for each oxide, which the added thickness mostly repeats.", "note": "This is one small glass. Its step scatters from glass to glass by 0.6 to 1.2 V, depending on the layer, so only the mean of many is a prediction. A state's shares are as our DFT code divides it among the atoms, and another division would give other shares.", "caution": "Some of these results are doubtful; see the notes after them.", "zero_of_the_shifts": "The blank only adds HfO₂ to HfO₂, which should shift nothing, yet its vacuum step lies 0.26 ± 0.05 V from that of the stack with no layer, for an unknown cause. So the zero of these shifts is unsure by about that much, and those from the blank were mostly more negative than the measured ones.", "threshold_shift_of_all_cells_V": {"mean": -0.318, "standard_error": 0.092, "cells": 124, "mean_from_the_stack_with_no_layer": -0.047}, "r2SCAN": {"vacuum_step_hafnia_less_silica_eV": -0.194, "slab_gap_eV": 4.157, "highest_filled_state_shares": {"O": 0.96, "Si": 0.0, "Hf": 0.04, "Tm": 0.0, "C": 0.0}, "lowest_empty_state_shares": {"O": 0.52, "Si": 0.06, "Hf": 0.28, "Tm": 0.11, "C": 0.02}, "threshold_shift_V": -1.433, "largest_force_left_eV_per_angstrom": 0.167, "dopants": {"C": {"effective_coordination_number": 2.88, "oxygen_bond_angstrom": 1.28, "share_of_its_oxygens_on_Si": 0.0, "share_of_its_oxygens_on_Hf": 0.67}, "Tm": {"effective_coordination_number": 5.47, "oxygen_bond_angstrom": 2.232, "share_of_its_oxygens_on_Si": 0.32, "share_of_its_oxygens_on_Hf": 0.75}}, "Si_O_Si_bridges": 43, "oxygens_on_one_Si": 10, "O_O_bonds": 0}, "structure_from_the_learned_potentials": {"cell_angstrom": [10.5, 10.5, 30.0], "elements": "O O O Si O Si Si Si O O O O O O Si O Si Si O O O O O O Si O Si O O Si Si Si O Si O O O Si Si O O O O O O O O Si O O O Si O Si O O O O O O Si O Si O Si O Si O Si O Si O O O O O O O Hf O O O O O O Hf Hf Hf O Hf O Hf O O Hf O O O O O O O O O O Hf O O Hf O O O O Hf O Hf Hf O O O O Hf O Hf O O Hf O O O Hf Hf O O Hf Hf Hf Hf O Hf Hf O O Hf O O O Tm O O O O Tm O C Tm O C O O Tm O Tm O Tm", "tags": "101000111111111001111000110001010101111100111011101011100000001001110000112112112122122211111222121211211222112211112222212112211111212222212221111111111111111111111", "positions_angstrom": [[6.616, 7.789, 11.57], [4.009, 0.845, 6.082], [8.61, 0.372, 16.341], [4.506, 9.771, 6.197], [3.148, 3.468, 6.55], [2.521, 4.906, 7.146], [3.304, 5.105, 10.118], [9.325, 2.944, 9.521], [5.152, 0.215, 13.498], [9.687, 5.606, 11.323], [8.809, 1.895, 13.297], [9.906, 10.201, 13.942], [1.814, 5.552, 10.587], [1.593, 4.201, 14.74], [5.038, 1.611, 12.721], [4.399, 2.02, 8.442], [7.486, 9.611, 6.389], [3.83, 2.036, 10.05], [7.928, 4.462, 13.019], [2.437, 1.212, 10.451], [1.118, 2.346, 12.518], [7.993, 0.663, 6.247], [10.472, 0.589, 6.632], [8.596, 8.468, 5.974], [7.354, 9.152, 11.032], [7.058, 5.486, 10.645], [9.773, 7.464, 6.53], [3.448, 8.718, 5.486], [9.188, 4.302, 8.66], [0.989, 1.654, 11.086], [3.411, 1.947, 7.145], [8.275, 4.77, 11.448], [0.634, 7.739, 5.641], [10.037, 0.201, 15.581], [2.069, 1.305, 7.803], [10.329, 0.496, 11.467], [1.428, 6.861, 15.341], [9.211, 0.486, 12.65], [0.631, 6.362, 11.315], [0.336, 2.655, 9.994], [2.666, 6.396, 6.438], [0.243, 10.16, 9.027], [8.671, 8.784, 10.14], [3.527, 3.564, 10.486], [9.854, 5.594, 14.346], [9.349, 5.873, 6.457], [6.167, 9.804, 10.122], [0.926, 5.657, 14.346], [0.504, 7.848, 10.622], [8.902, 1.745, 8.526], [4.946, 1.503, 11.089], [9.834, 4.478, 7.171], [4.464, 6.002, 10.852], [7.678, 2.978, 13.725], [7.729, 3.281, 15.322], [1.863, 9.152, 7.326], [10.144, 7.732, 8.107], [6.03, 9.548, 5.616], [9.42, 3.087, 6.366], [0.948, 4.583, 7.32], [9.185, 1.55, 6.925], [3.348, 5.159, 8.503], [5.934, 6.664, 10.576], [7.209, 9.273, 7.951], [2.166, 7.961, 6.212], [6.309, 2.514, 13.09], [10.137, 8.666, 9.463], [8.416, 3.266, 10.813], [1.078, 0.036, 7.688], [4.611, 9.432, 7.795], [5.838, 8.989, 8.749], [5.655, 7.423, 9.138], [0.8, 9.264, 18.521], [0.02, 2.794, 18.581], [1.659, 4.436, 24.462], [8.012, 3.52, 19.228], [7.296, 1.081, 18.65], [4.098, 0.926, 24.511], [1.151, 7.822, 17.293], [3.029, 8.325, 20.637], [1.694, 2.689, 22.505], [7.411, 6.614, 17.164], [1.658, 0.936, 24.458], [6.911, 7.93, 24.462], [0.436, 9.4, 15.932], [5.536, 4.43, 22.988], [0.288, 4.432, 22.986], [8.204, 6.179, 24.086], [2.788, 7.207, 18.427], [6.564, 2.516, 20.183], [0.314, 4.504, 20.775], [1.892, 6.539, 20.29], [6.605, 6.855, 14.52], [4.101, 4.428, 24.512], [5.536, 0.928, 22.989], [9.349, 0.931, 24.514], [5.278, 9.22, 18.481], [1.696, 9.68, 22.504], [9.492, 7.239, 16.814], [9.352, 4.43, 24.512], [2.921, 4.77, 20.146], [5.787, 7.992, 20.919], [9.667, 2.683, 22.696], [5.418, 0.506, 16.459], [0.665, 6.123, 18.586], [8.202, 9.678, 24.087], [9.672, 9.684, 22.698], [4.419, 2.678, 22.699], [4.608, 9.553, 20.352], [5.289, 6.272, 18.937], [6.946, 6.181, 22.503], [9.67, 6.181, 22.693], [0.482, 7.905, 20.89], [4.456, 7.376, 17.359], [2.396, 10.367, 13.885], [4.186, 4.546, 18.633], [8.201, 2.68, 24.089], [4.421, 9.677, 22.696], [6.947, 9.675, 22.505], [6.91, 4.432, 24.459], [1.66, 7.929, 24.456], [2.132, 1.986, 14.169], [1.697, 6.177, 22.5], [9.639, 4.849, 19.151], [8.428, 6.251, 19.787], [4.421, 6.178, 22.696], [0.285, 0.934, 22.989], [5.547, 0.847, 20.839], [7.906, 10.139, 12.192], [9.492, 4.436, 17.025], [1.39, 9.707, 20.336], [4.161, 10.054, 15.098], [9.352, 7.929, 24.508], [3.053, 1.286, 15.893], [0.288, 7.93, 22.984], [5.539, 7.928, 22.989], [2.952, 6.178, 24.084], [2.951, 2.68, 24.087], [4.101, 7.928, 24.512], [6.628, 6.242, 20.421], [2.952, 9.677, 24.086], [6.944, 2.679, 22.506], [6.908, 0.929, 24.459], [6.888, 10.103, 17.453], [4.761, 8.071, 14.023], [2.667, 3.113, 18.101], [4.136, 5.485, 16.848], [1.213, 8.688, 14.089], [5.797, 8.466, 15.911], [5.811, 4.375, 20.791], [5.214, 2.815, 18.687], [3.061, 0.335, 19.61], [1.512, 2.778, 20.205], [3.772, 2.437, 13.296], [8.345, 7.465, 17.341], [8.592, 2.44, 17.408], [1.18, 6.58, 12.882], [5.747, 7.735, 14.731], [3.099, 8.67, 16.329], [0.272, 1.675, 15.69], [3.871, 1.318, 17.837], [8.116, 8.554, 17.98], [1.006, 3.489, 16.807], [0.548, 0.941, 20.851], [8.186, 5.445, 15.451]]}, "structure_after_r2SCAN": {"cell_angstrom": [10.5, 10.5, 30.0], "elements": "O O O Si O Si Si Si O O O O O O Si O Si Si O O O O O O Si O Si O O Si Si Si O Si O O O Si Si O O O O O O O O Si O O O Si O Si O O O O O O Si O Si O Si O Si O Si O Si O O O O O O O Hf O O O O O O Hf Hf Hf O Hf O Hf O O Hf O O O O O O O O O O Hf O O Hf O O O O Hf O Hf Hf O O O O Hf O Hf O O Hf O O O Hf Hf O O Hf Hf Hf Hf O Hf Hf O O Hf O O O Tm O O O O Tm O C Tm O C O O Tm O Tm O Tm", "tags": "101000111111111001111000110001010101111100111011101011100000001001110000112112112122122211111222121211211222112211112222212112211111212222212221111111111111111111111", "positions_angstrom": [[6.653, 7.796, 11.553], [4.009, 0.845, 6.082], [8.531, 0.33, 16.27], [4.506, 9.771, 6.197], [3.148, 3.468, 6.55], [2.521, 4.906, 7.146], [3.34, 5.126, 10.122], [9.363, 2.946, 9.509], [5.326, 0.398, 13.335], [9.796, 5.669, 11.322], [8.803, 1.97, 13.223], [9.917, 10.315, 13.891], [1.904, 5.668, 10.63], [1.609, 4.325, 14.681], [5.134, 1.792, 12.59], [4.399, 2.02, 8.442], [7.486, 9.611, 6.389], [3.825, 2.065, 10.023], [8.022, 4.576, 12.993], [2.468, 1.208, 10.46], [1.134, 2.505, 12.432], [7.993, 0.663, 6.247], [10.472, 0.589, 6.632], [8.596, 8.468, 5.974], [7.369, 9.168, 11.022], [7.179, 5.531, 10.584], [9.773, 7.464, 6.53], [3.448, 8.718, 5.486], [9.188, 4.302, 8.66], [1.019, 1.717, 11.051], [3.411, 1.947, 7.145], [8.388, 4.837, 11.421], [0.634, 7.739, 5.641], [9.97, 0.265, 15.502], [2.069, 1.305, 7.803], [10.346, 0.592, 11.428], [1.337, 6.935, 15.482], [9.228, 0.551, 12.606], [0.716, 6.461, 11.363], [0.4, 2.669, 9.89], [2.666, 6.396, 6.438], [0.243, 10.16, 9.027], [8.677, 8.778, 10.122], [3.452, 3.572, 10.464], [9.873, 5.732, 14.286], [9.349, 5.873, 6.457], [6.167, 9.807, 10.115], [0.931, 5.797, 14.376], [0.55, 7.91, 10.615], [8.902, 1.745, 8.526], [5.028, 1.611, 10.982], [9.834, 4.478, 7.171], [4.563, 5.941, 10.842], [7.721, 3.086, 13.654], [7.727, 3.34, 15.251], [1.863, 9.152, 7.326], [10.144, 7.732, 8.107], [6.03, 9.548, 5.616], [9.42, 3.087, 6.366], [0.948, 4.583, 7.32], [9.185, 1.55, 6.925], [3.348, 5.159, 8.503], [6.004, 6.659, 10.559], [7.209, 9.273, 7.951], [2.166, 7.961, 6.212], [6.352, 2.754, 12.937], [10.147, 8.671, 9.464], [8.519, 3.309, 10.83], [1.078, 0.036, 7.688], [4.611, 9.432, 7.795], [5.838, 8.989, 8.749], [5.655, 7.423, 9.138], [0.343, 9.512, 18.444], [0.006, 2.94, 18.496], [1.48, 4.709, 24.316], [7.982, 3.591, 19.081], [7.221, 1.193, 18.565], [3.919, 1.2, 24.366], [0.65, 7.973, 17.324], [2.831, 8.56, 20.495], [1.515, 2.962, 22.359], [7.171, 6.468, 17.156], [1.479, 1.209, 24.312], [6.732, 8.203, 24.317], [0.431, 9.508, 15.865], [5.357, 4.703, 22.843], [0.108, 4.705, 22.84], [8.025, 6.452, 23.94], [2.477, 7.678, 18.187], [6.488, 2.707, 20.032], [0.202, 4.685, 20.662], [1.726, 6.805, 20.215], [6.69, 7.042, 14.522], [3.922, 4.702, 24.367], [5.356, 1.201, 22.844], [9.169, 1.205, 24.368], [4.958, 9.675, 18.314], [1.517, 9.953, 22.358], [9.106, 7.414, 16.715], [9.172, 4.704, 24.366], [2.806, 5.087, 20.041], [5.617, 8.298, 20.766], [9.488, 2.956, 22.55], [5.463, 0.782, 16.294], [0.44, 6.367, 18.585], [8.023, 9.952, 23.942], [9.493, 9.957, 22.553], [4.24, 2.952, 22.553], [4.386, 9.816, 20.24], [5.04, 6.639, 18.826], [6.767, 6.454, 22.357], [9.491, 6.454, 22.547], [0.296, 8.156, 20.766], [4.155, 7.558, 17.193], [2.509, 10.652, 13.801], [4.142, 4.759, 18.637], [8.022, 2.954, 23.943], [4.241, 9.951, 22.55], [6.768, 9.948, 22.359], [6.731, 4.706, 24.313], [1.481, 8.202, 24.31], [2.212, 2.208, 14.059], [1.518, 6.45, 22.354], [9.528, 4.95, 19.055], [8.265, 6.307, 19.71], [4.242, 6.451, 22.55], [0.106, 1.207, 22.843], [5.333, 1.13, 20.68], [7.936, 10.187, 12.139], [9.509, 4.545, 16.925], [1.153, 9.968, 20.187], [4.303, 10.34, 14.922], [9.173, 8.202, 24.363], [2.994, 1.627, 15.871], [0.108, 8.203, 22.838], [5.36, 8.201, 22.843], [2.772, 6.451, 23.939], [2.771, 2.953, 23.942], [3.921, 8.201, 24.367], [6.461, 6.534, 20.268], [2.773, 9.95, 23.941], [6.765, 2.952, 22.36], [6.728, 1.202, 24.313], [6.777, 10.229, 17.37], [4.998, 8.386, 13.879], [2.661, 3.272, 18.158], [3.848, 5.655, 16.844], [1.606, 8.781, 14.252], [5.82, 8.629, 15.904], [5.66, 4.64, 20.545], [5.22, 3.04, 18.513], [2.809, 0.61, 19.536], [1.464, 2.942, 20.111], [3.851, 2.582, 13.183], [7.956, 7.442, 17.324], [8.636, 2.486, 17.29], [1.278, 6.707, 12.928], [5.865, 7.963, 14.689], [3.169, 8.851, 15.773], [0.11, 1.762, 15.725], [3.898, 1.482, 17.788], [7.641, 8.464, 18.035], [1.08, 3.515, 16.752], [0.333, 1.186, 20.736], [8.193, 5.526, 15.382]]}, "notes_on_the_results": {"known_limit": "Where our DFT code holds a lanthanide's 4f shell in the core, it uses pslibrary's PAW files with an added f projector. That projector was set by agreement with VASP, so a repeat in VASP isn't wholly independent. "}, "run_times": ["melt and quench of 2 cells with the learned potential PET-MAD, 64 runs (165 atoms): 2,733 to 6,020 s each on 4 vCPUs (AMD EPYC).", "r²SCAN relaxation in our DFT code, 126 runs (165 atoms): 150 to 1,183 s each on 16 vCPUs (AMD EPYC, Intel Xeon).", "HSE06 single point in our DFT code, 4 runs (165 atoms): 540 to 1,807 s each on 16 vCPUs (AMD EPYC, Intel Xeon)."]}